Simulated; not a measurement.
{"material": "amorphous SiO₂/largely crystalline HfO₂ with an oxide layer of 75% Ti and 25% Pr", "family": "dipole layers between amorphous silica and largely crystalline hafnia", "design": {"dopant": "Ti", "codopant": "Pr", "share": 25}, "added_cations_1e14_per_cm2": {"Pr": 1.81, "Ti": 5.44}, "method": "Learned potentials made this structure. NEP89 quenched the two films, and PET-MAD relaxed them, and then, with every mass set to 25 u, melted the middle of the stack at 5000 K, held it at 3200 K for 4.5 ps, cooled it to 1400 K in 9 ps and then to 100 K, and relaxed it. r²SCAN in our DFT code at 500 eV (PAW, Γ point, dipole correction) then relaxed it for up to 12 steps, towards 0.12 eV/Å. Atoms tagged 0 stayed where the potentials put them, and those tagged 2 moved as one body. The undoped stacks' and crystalline oxides' values were calculated beforehand in our DFT code, with the same PAW files. A threshold shift is the vacuum step of a blank, which is the same stack with a layer of HfO₂, less this stack's. The learned potential is poor for open 4f shells, so it melted La in place of Pr, and only the DFT relaxation tells the two apart. There Pr is trivalent, with its 4f electrons held in the core, so their levels are left out of the gap.", "check_against_measurements": "This method missed its check: for six elements, differences between mean shifts were 0.32 V off, where 0.25 was allowed and predicting no change gives 0.44. That supports a large change's direction, and not its size. The other quantities are unchecked. No measured shift was compared for Pr. Measured with Ti alone, in other stacks: about +0.25 V for 1 nm of its oxide (Maeng et al., Applied Physics Letters 96, 082905, 2010).", "limits": "There is no silicon channel, gate metal or fixed charge, and the layer was put at the interface by hand. The potentials have no explicit long-range electrostatics. PET-MAD's energies favour large dipoles more than r²SCAN's do, so it probably exaggerates differences between layers. The slab's free faces can set its gap. The melt's height is fixed by an assumed volume for each oxide, which the added thickness mostly repeats.", "note": "This is one small glass. Its step scatters from glass to glass by 0.6 to 1.2 V, depending on the layer, so only the mean of many is a prediction. A state's shares are as our DFT code divides it among the atoms, and another division would give other shares.", "caution": "Some of these results are doubtful; see the notes after them.", "zero_of_the_shifts": "The blank only adds HfO₂ to HfO₂, which should shift nothing, yet its vacuum step lies 0.26 ± 0.05 V from that of the stack with no layer, for an unknown cause. So the zero of these shifts is unsure by about that much, and those from the blank were mostly more negative than the measured ones. This layer's mean shift is negative from the blank and positive from the stack with no layer, so the calculation doesn't show which way it moves a threshold.", "threshold_shift_of_all_cells_V": {"mean": -0.144, "standard_error": 0.068, "cells": 127, "mean_from_the_stack_with_no_layer": 0.122}, "r2SCAN": {"vacuum_step_hafnia_less_silica_eV": -1.617, "slab_gap_eV": 3.202, "highest_filled_state_shares": {"O": 0.94, "Si": 0.0, "Hf": 0.06, "Ti": 0.0, "Pr": 0.0}, "lowest_empty_state_shares": {"O": 0.22, "Si": 0.0, "Hf": 0.02, "Ti": 0.75, "Pr": 0.01}, "threshold_shift_V": -0.768, "largest_force_left_eV_per_angstrom": 0.047, "dopants": {"Pr": {"effective_coordination_number": 5.28, "oxygen_bond_angstrom": 2.37, "share_of_its_oxygens_on_Si": 0.5, "share_of_its_oxygens_on_Hf": 0.42}, "Ti": {"effective_coordination_number": 4.63, "oxygen_bond_angstrom": 1.9, "share_of_its_oxygens_on_Si": 0.21, "share_of_its_oxygens_on_Hf": 0.71}}, "Si_O_Si_bridges": 44, "oxygens_on_one_Si": 8, "O_O_bonds": 0}, "structure_from_the_learned_potentials": {"cell_angstrom": [10.5, 10.5, 29.0], "elements": "O Si Si Si O O O Si O O O Si Si O Si O Si Si Si O Si O O Si O O O Si Si O O O O O Si O O Si O O Si O O O O Si O O Si O O O O Si O Si O O O Si Si O O Si O O O O O O O O Hf O O Hf O O O O Hf O O Hf Hf O Hf O O O Hf O Hf O O O O O Hf O Hf O O O Hf O O Hf O O Hf Hf O O Hf O O O O Hf Hf O O O O Hf O Hf O O Hf O O O Hf O O O Hf O Hf O O Hf Ti Ti O O O O O O Ti Ti O O Pr O Pr O O Ti Ti O O O O", "tags": "11100011111001000110111001011001110001011000001100101011000001110010000121212211121221122211111221212111221211112122221122111122221211222222112111111111111111111111111", "positions_angstrom": [[2.996, 3.264, 12.229], [3.45, 4.281, 13.39], [6.676, 6.953, 9.1], [1.159, 3.825, 5.921], [6.919, 7.622, 5.937], [6.469, 1.469, 6.158], [9.877, 4.302, 9.85], [8.292, 4.318, 10.287], [9.281, 9.554, 11.528], [7.25, 0.558, 11.109], [4.807, 9.634, 10.996], [8.874, 3.632, 6.246], [10.361, 4.846, 8.422], [3.412, 1.212, 10.632], [3.841, 4.795, 5.725], [1.033, 4.197, 7.508], [7.846, 0.888, 6.835], [7.095, 1.379, 9.719], [4.364, 0.159, 9.856], [4.77, 3.497, 5.326], [8.81, 3.179, 13.064], [9.819, 0.97, 9.833], [7.745, 3.506, 14.219], [8.081, 8.376, 6.82], [1.217, 0.791, 8.158], [4.93, 4.81, 13.344], [1.856, 8.238, 7.338], [2.728, 7.251, 13.372], [0.935, 1.204, 9.703], [8.982, 2.022, 6.54], [10.392, 9.069, 8.79], [2.415, 5.604, 13.267], [6.044, 7.999, 12.86], [9.086, 1.712, 15.785], [2.26, 1.358, 7.055], [3.602, 4.779, 7.324], [3.718, 9.927, 8.548], [8.33, 0.221, 12.263], [2.317, 4.683, 5.132], [7.512, 2.948, 9.897], [2.997, 2.755, 10.727], [7.567, 8.204, 8.38], [1.594, 2.268, 5.906], [10.159, 4.002, 5.295], [4.715, 6.122, 5.403], [6.066, 3.047, 6.209], [5.759, 7.382, 10.339], [5.533, 1.161, 9.379], [0.318, 7.854, 7.814], [0.245, 6.421, 8.588], [1.229, 10.325, 10.596], [8.157, 9.908, 6.279], [1.248, 7.822, 13.63], [4.162, 3.597, 8.266], [8.487, 4.296, 11.916], [5.099, 8.167, 11.601], [7.372, 3.883, 5.685], [3.384, 2.216, 7.867], [7.768, 0.681, 8.421], [3.17, 9.232, 7.172], [5.41, 7.195, 6.413], [3.899, 3.792, 9.842], [7.558, 5.667, 9.683], [10.186, 9.877, 10.211], [5.585, 6.609, 7.928], [2.811, 0.039, 6.278], [1.464, 2.654, 10.168], [9.612, 7.793, 6.693], [8.996, 4.578, 7.569], [4.389, 8.449, 6.481], [5.712, 3.369, 7.781], [3.594, 7.623, 12.073], [4.254, 0.012, 23.439], [9.596, 8.646, 19.912], [5.726, 0.013, 22.054], [3.339, 0.015, 19.73], [2.961, 8.769, 23.811], [8.246, 7.011, 21.86], [9.762, 7.134, 17.907], [9.882, 4.461, 16.654], [0.639, 8.83, 18.513], [8.25, 3.512, 21.861], [7.052, 7.426, 18.181], [4.254, 3.512, 23.442], [6.838, 5.265, 22.345], [0.46, 0.043, 14.33], [3.381, 3.549, 19.77], [5.721, 7.013, 22.052], [0.155, 1.762, 23.862], [0.154, 8.764, 23.864], [8.308, 7.516, 16.496], [4.204, 7.662, 17.842], [8.279, 3.677, 19.755], [10.024, 0.261, 18.647], [4.517, 1.811, 19.824], [3.001, 0.013, 21.853], [5.402, 8.761, 23.867], [7.037, 8.776, 20.25], [9.506, 3.512, 23.442], [9.534, 7.336, 14.846], [1.588, 5.267, 22.34], [1.8, 5.206, 20.207], [4.236, 5.513, 16.382], [1.25, 1.981, 16.327], [1.591, 1.764, 22.339], [0.47, 7.016, 22.049], [9.037, 1.676, 12.512], [6.841, 1.762, 22.347], [7.368, 1.74, 20.085], [2.069, 3.672, 18.157], [8.403, 10.357, 19.775], [8.332, 6.995, 19.722], [5.726, 3.513, 22.055], [7.136, 5.294, 20.248], [1.59, 8.765, 22.337], [0.475, 0.014, 22.048], [0.152, 5.264, 23.864], [5.399, 5.264, 23.868], [1.386, 8.427, 16.373], [5.916, 1.609, 18.149], [9.504, 7.013, 23.441], [8.252, 0.006, 21.861], [4.336, 5.258, 19.655], [1.861, 8.79, 20.177], [9.559, 5.368, 19.696], [0.891, 1.722, 18.313], [2.999, 3.515, 21.858], [9.509, 0.01, 23.441], [8.212, 5.265, 23.815], [8.215, 1.765, 23.816], [0.547, 5.177, 18.339], [2.959, 5.269, 23.811], [4.482, 8.709, 20.062], [7.267, 3.301, 17.992], [6.839, 8.763, 22.345], [2.994, 7.022, 21.855], [0.473, 3.515, 22.049], [2.962, 1.766, 23.81], [4.251, 7.015, 23.44], [5.402, 1.762, 23.868], [3.298, 6.934, 19.776], [6.56, 1.271, 16.203], [8.212, 8.762, 23.818], [8.13, 3.646, 16.194], [2.997, 7.033, 16.606], [5.742, 8.824, 18.655], [9.293, 9.433, 16.224], [4.733, 10.363, 18.183], [10.051, 3.074, 18.949], [3.54, 7.475, 14.792], [2.999, 3.543, 14.773], [1.774, 5.513, 16.401], [3.269, 3.998, 16.532], [0.248, 8.847, 15.016], [6.829, 8.766, 15.819], [1.996, 10.427, 18.229], [0.322, 5.487, 14.595], [7.833, 10.316, 13.745], [5.851, 6.484, 14.51], [7.58, 5.663, 15.963], [1.817, 6.954, 18.37], [7.652, 10.42, 15.596], [0.167, 1.718, 14.948], [4.433, 2.943, 17.486], [10.314, 3.324, 13.799], [1.931, 1.76, 20.121], [7.146, 10.276, 18.247]]}, "structure_after_r2SCAN": {"cell_angstrom": [10.5, 10.5, 29.0], "elements": "O Si Si Si O O O Si O O O Si Si O Si O Si Si Si O Si O O Si O O O Si Si O O O O O Si O O Si O O Si O O O O Si O O Si O O O O Si O Si O O O Si Si O O Si O O O O O O O O Hf O O Hf O O O O Hf O O Hf Hf O Hf O O O Hf O Hf O O O O O Hf O Hf O O O Hf O O Hf O O Hf Hf O O Hf O O O O Hf Hf O O O O Hf O Hf O O Hf O O O Hf O O O Hf O Hf O O Hf Ti Ti O O O O O O Ti Ti O O Pr O Pr O O Ti Ti O O O O", "tags": "11100011111001000110111001011001110001011000001100101011000001110010000121212211121221122211111221212111221211112122221122111122221211222222112111111111111111111111111", "positions_angstrom": [[3.06, 3.276, 12.22], [3.691, 4.32, 13.273], [6.699, 6.951, 9.073], [1.159, 3.825, 5.921], [6.919, 7.622, 5.937], [6.469, 1.469, 6.158], [9.887, 4.312, 9.858], [8.29, 4.333, 10.256], [9.281, 9.567, 11.496], [7.273, 0.628, 11.111], [4.891, 9.686, 10.949], [8.874, 3.632, 6.246], [10.361, 4.846, 8.422], [3.415, 1.217, 10.614], [3.841, 4.795, 5.725], [1.033, 4.197, 7.508], [7.846, 0.888, 6.835], [7.099, 1.407, 9.702], [4.381, 0.187, 9.825], [4.77, 3.497, 5.326], [8.771, 3.203, 13.017], [9.827, 0.985, 9.816], [7.675, 3.391, 14.167], [8.081, 8.376, 6.82], [1.217, 0.791, 8.158], [5.127, 4.92, 13.071], [1.856, 8.238, 7.338], [2.916, 7.266, 13.267], [0.945, 1.216, 9.702], [8.982, 2.022, 6.54], [10.392, 9.069, 8.79], [2.612, 5.612, 13.238], [6.165, 8.124, 12.79], [9.221, 1.703, 15.709], [2.26, 1.358, 7.055], [3.602, 4.779, 7.324], [3.718, 9.927, 8.548], [8.376, 0.263, 12.23], [2.317, 4.683, 5.132], [7.523, 2.971, 9.844], [3.012, 2.76, 10.718], [7.567, 8.204, 8.38], [1.594, 2.268, 5.906], [10.159, 4.002, 5.295], [4.715, 6.122, 5.403], [6.066, 3.047, 6.209], [5.819, 7.397, 10.311], [5.537, 1.208, 9.358], [0.318, 7.854, 7.814], [0.245, 6.421, 8.588], [1.231, 10.339, 10.595], [8.157, 9.908, 6.279], [1.437, 7.83, 13.504], [4.162, 3.597, 8.266], [8.428, 4.323, 11.888], [5.201, 8.228, 11.543], [7.372, 3.883, 5.685], [3.384, 2.216, 7.867], [7.768, 0.681, 8.421], [3.17, 9.232, 7.172], [5.41, 7.195, 6.413], [3.905, 3.803, 9.836], [7.583, 5.677, 9.643], [10.195, 9.893, 10.192], [5.585, 6.609, 7.928], [2.811, 0.039, 6.278], [1.471, 2.664, 10.182], [9.612, 7.793, 6.693], [8.996, 4.578, 7.569], [4.389, 8.449, 6.481], [5.712, 3.369, 7.781], [3.71, 7.634, 11.939], [4.654, 0.02, 23.234], [9.956, 8.667, 19.712], [6.126, 0.022, 21.849], [3.684, 0.023, 19.536], [3.361, 8.778, 23.606], [8.646, 7.02, 21.655], [10.056, 7.134, 17.722], [10.175, 4.519, 16.514], [0.981, 8.861, 18.32], [8.649, 3.521, 21.656], [7.354, 7.38, 18.033], [4.654, 3.521, 23.237], [7.238, 5.274, 22.14], [0.552, 0.069, 14.12], [3.739, 3.563, 19.534], [6.121, 7.022, 21.847], [0.555, 1.771, 23.657], [0.554, 8.772, 23.659], [8.571, 7.544, 16.342], [4.485, 7.735, 17.656], [8.653, 3.688, 19.563], [10.388, 0.282, 18.46], [4.877, 1.81, 19.684], [3.4, 0.022, 21.648], [5.802, 8.77, 23.662], [7.41, 8.808, 20.037], [9.906, 3.521, 23.237], [9.748, 7.392, 14.656], [1.987, 5.276, 22.135], [2.186, 5.204, 20.0], [4.586, 5.624, 16.2], [1.402, 1.972, 16.078], [1.991, 1.773, 22.134], [0.87, 7.024, 21.844], [9.125, 1.712, 12.477], [7.241, 1.771, 22.142], [7.722, 1.746, 19.884], [2.387, 3.672, 17.924], [8.762, 10.372, 19.557], [8.698, 7.001, 19.525], [6.126, 3.522, 21.85], [7.512, 5.3, 20.047], [1.99, 8.774, 22.132], [0.875, 0.023, 21.843], [0.552, 5.273, 23.66], [5.799, 5.272, 23.663], [1.631, 8.464, 16.204], [6.237, 1.652, 18.038], [9.904, 7.022, 23.236], [8.652, 0.015, 21.656], [4.688, 5.285, 19.42], [2.236, 8.821, 19.973], [9.928, 5.375, 19.535], [1.24, 1.737, 18.091], [3.398, 3.524, 21.653], [9.908, 0.019, 23.236], [8.612, 5.274, 23.61], [8.615, 1.774, 23.611], [0.875, 5.181, 18.153], [3.358, 5.277, 23.606], [4.86, 8.701, 19.883], [7.61, 3.322, 17.803], [7.239, 8.772, 22.14], [3.394, 7.031, 21.65], [0.873, 3.524, 21.844], [3.362, 1.774, 23.605], [4.651, 7.023, 23.235], [5.802, 1.771, 23.662], [3.651, 6.944, 19.573], [6.648, 1.243, 16.076], [8.612, 8.771, 23.613], [8.406, 3.719, 16.02], [3.253, 7.117, 16.441], [6.082, 8.82, 18.455], [9.519, 9.432, 16.084], [5.1, 10.389, 18.043], [10.414, 3.08, 18.773], [3.781, 7.538, 14.635], [3.444, 3.554, 14.694], [2.118, 5.55, 16.218], [3.654, 4.108, 16.4], [0.443, 8.892, 14.856], [7.012, 8.728, 15.754], [2.358, 10.452, 18.015], [0.547, 5.548, 14.483], [7.916, 10.357, 13.716], [6.071, 6.526, 14.356], [7.889, 5.705, 15.692], [2.127, 6.975, 18.196], [7.782, 10.436, 15.569], [0.244, 1.726, 14.774], [4.774, 3.063, 17.462], [10.236, 3.461, 13.799], [2.298, 1.778, 19.909], [7.539, 10.288, 17.993]]}, "notes_on_the_results": {"known_limit": "Where our DFT code holds a lanthanide's 4f shell in the core, it uses pslibrary's PAW files with an added f projector. That projector was set by agreement with VASP, so a repeat in VASP isn't wholly independent. "}, "run_times": ["melt and quench of 2 cells with the learned potential PET-MAD, 64 runs (167 atoms): 2,218 to 6,392 s each on 4 vCPUs (AMD EPYC, Intel Xeon).", "r²SCAN relaxation in our DFT code, 128 runs (167 atoms): 130 to 1,013 s each on 16 vCPUs (AMD EPYC, Intel Xeon).", "HSE06 single point in our DFT code, 4 runs (167 atoms): 500 to 757 s each on 16 vCPUs (AMD EPYC)."]}